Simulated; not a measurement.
{"material": "amorphous Si₀.₈Y₀.₂O₁.₃₈N₀.₃₅ on GaN", "family": "amorphous insulators on GaN and silicon carbide", "design": {"channel": "GaN", "host": "Si", "guest": "Y", "share": 0.2, "nitrogen": 0.2}, "what": "one cell of amorphous Si₀.₈Y₀.₂O₁.₃₈N₀.₃₅", "formula": "Y8N14O55Si32", "method": "Quenched from the melt with the learned potential PET-MAD, which also gave the vibrations, and relaxed with its cell in r²SCAN (our DFT code). The gap with vibrations is from one snapshot, so its difference from the gap at rest is noisy. A gap is at Γ. It passes over one filled level for every 20 anions, and up to as many empty ones that are spread over fewer than ten atoms. The optical permittivity is from r²SCAN in VASP.", "check_against_measurements": {"summary": "Barriers for holes were compared with 18 photoemission values from three groups, mostly of simple oxides on GaN. A change of insulator within one group's values was 0.63 eV off, against 1.03 eV for predicting no change, but among the metal oxides alone it was hardly better than predicting no change. Barriers for electrons failed the same check (1.6 eV off, no better than no change), and oxynitrides, the interface's own dipole and the other properties are unchecked.", "properties": {"barrier for holes": {"bar": "missed, with an error in a change of 0.63 eV, where 0.5 was allowed and predicting no change gives 1.03", "least_change_taken_as_resolved": "0.65 eV"}}, "failed": {"barrier for electrons": "an error in a change of 1.63 eV, against a bar of 0.50 and 1.60 for predicting no change"}}, "known_limit": "Against 12 measured cases on GaN and SiC, ten of this method's conduction edges were within about 0.8 eV, as often high as low. MgO's was about 3 eV too low, and that of an oxide of Al and Ti 1.5 eV too high. So a change in the barrier for electrons between insulators was no better than predicting none.", "caveats": ["By our own rule, a cell is partly crystallised if its cations' strongest Bragg peak is over half a perfect crystal's. Glassy ones have 0.15 to 0.4 of it, and some lie between.", "The hybrid's gaps of these glasses can miss those of real films by about 2 eV either way. Silica's is 9.9 eV against a measured 8.9 (Afanas'ev and Stesmans, 2000), and MgO's barriers on GaN are 2.3 eV for holes and 0.1 for electrons, against a measured 1.2 and 2.8 (Supardan and colleagues, 2019)."], "quench_ps": 13.8, "partly_crystallised": false, "density_g_cm3": 2.963, "optical_permittivity_zz": 2.808, "gap_ev": {"r2scan": 4.196, "hse06": 5.168, "dielectric_dependent_pbe0": 6.88, "dielectric_dependent_pbe0_with_vibrations": 6.742}, "cations": {"Si": {"anions_around": 4.0, "median_bond_angstrom": 1.643}, "Y": {"anions_around": 6.0, "median_bond_angstrom": 2.363}}, "largest_force_left_ev_angstrom": 0.041, "structure_from_learned_potential": {"lattice_angstrom": [[11.484, 0.0, 0.0], [0.0, 11.484, 0.0], [0.0, 0.0, 11.484]], "sites_fractional": [["Y", 0.3186, 0.3606, 0.7385], ["O", 0.5262, 0.8578, 0.0453], ["N", 0.99, 0.7467, 0.8004], ["Si", 0.7693, 0.1306, 0.1035], ["Si", 0.1093, 0.802, 0.8747], ["Y", 0.5592, 0.6707, 0.5121], ["O", 0.3332, 0.1496, 0.8114], ["Si", 0.663, 0.6072, 0.2257], ["Si", 0.5621, 0.9956, 0.0641], ["O", 0.083, 0.1833, 0.2912], ["Si", 0.2501, 0.7175, 0.4277], ["N", 0.5386, 0.6485, 0.2977], ["O", 0.5368, 0.0144, 0.203], ["Si", 0.1498, 0.9789, 0.5007], ["Si", 0.1108, 0.3223, 0.2781], ["Si", 0.6276, 0.2657, 0.7709], ["Y", 0.8743, 0.5811, 0.5754], ["O", 0.2743, 0.1037, 0.1832], ["Si", 0.4248, 0.1854, 0.9244], ["O", 0.3672, 0.7145, 0.5124], ["O", 0.2534, 0.7206, 0.7054], ["O", 0.2683, 0.4281, 0.5673], ["O", 0.2796, 0.865, 0.0557], ["Si", 0.9139, 0.7792, 0.9313], ["O", 0.347, 0.5324, 0.8167], ["O", 0.798, 0.85, 0.8989], ["Si", 0.3089, 0.81, 0.6106], ["O", 0.4031, 0.77, 0.876], ["O", 0.97, 0.791, 0.3264], ["N", 0.6076, 0.8963, 0.7887], ["N", 0.7093, 0.1816, 0.2289], ["O", 0.107, 0.9672, 0.214], ["O", 0.9466, 0.343, 0.9093], ["O", 0.516, 0.4251, 0.4714], ["Si", 0.7111, 0.7855, 0.8023], ["O", 0.1488, 0.0437, 0.6274], ["O", 0.3457, 0.1866, 0.5948], ["N", 0.4866, 0.0716, 0.9722], ["O", 0.5937, 0.3163, 0.6443], ["Si", 0.4166, 0.6822, 0.2328], ["O", 0.6748, 0.6607, 0.8674], ["O", 0.5054, 0.2819, 0.8453], ["N", 0.2897, 0.7238, 0.2879], ["Y", 0.9954, 0.4949, 0.0598], ["Si", 0.0687, 0.0193, 0.7449], ["O", 0.7881, 0.47, 0.9912], ["N", 0.4599, 0.2199, 0.2828], ["Y", 0.0581, 0.0458, 0.0325], ["O", 0.0185, 0.9787, 0.4504], ["Si", 0.1727, 0.0735, 0.2765], ["O", 0.4038, 0.6784, 0.0925], ["O", 0.1298, 0.3786, 0.4065], ["Si", 0.6399, 0.0285, 0.7213], ["O", 0.9539, 0.7805, 0.5478], ["O", 0.1525, 0.9224, 0.8153], ["Si", 0.9296, 0.8718, 0.4362], ["N", 0.0297, 0.8399, 0.9992], ["O", 0.686, 0.5314, 0.5758], ["O", 0.1728, 0.4645, 0.0228], ["O", 0.0352, 0.4881, 0.5945], ["N", 0.3738, 0.9256, 0.6821], ["O", 0.8678, 0.66, 0.9959], ["Si", 0.3553, 0.2234, 0.1801], ["O", 0.6096, 0.0689, 0.4109], ["O", 0.8018, 0.9222, 0.4179], ["O", 0.122, 0.2458, 0.0099], ["O", 0.9952, 0.3767, 0.2138], ["O", 0.7054, 0.4769, 0.2482], ["Si", 0.581, 0.1252, 0.2809], ["Si", 0.3789, 0.0845, 0.6882], ["Si", 0.305, 0.6612, 0.823], ["Si", 0.7344, 0.6037, 0.9813], ["N", 0.3566, 0.2701, 0.0306], ["O", 0.5972, 0.8455, 0.4808], ["Si", 0.9173, 0.8144, 0.6855], ["Y", 0.1388, 0.7884, 0.1648], ["O", 0.6451, 0.6225, 0.0846], ["Si", 0.1458, 0.4768, 0.5121], ["O", 0.9063, 0.102, 0.1051], ["Si", 0.0641, 0.2591, 0.8739], ["O", 0.4919, 0.7221, 0.686], ["O", 0.7763, 0.6935, 0.2503], ["O", 0.6951, 0.1407, 0.7885], ["Si", 0.2256, 0.3403, 0.0567], ["Y", 0.3779, 0.3029, 0.4455], ["O", 0.5186, 0.0899, 0.687], ["Si", 0.9096, 0.6647, 0.2897], ["O", 0.1703, 0.6044, 0.4502], ["N", 0.7849, 0.7519, 0.6815], ["O", 0.1499, 0.3347, 0.7972], ["O", 0.7477, 0.3401, 0.4742], ["O", 0.7296, 0.3562, 0.8116], ["O", 0.0043, 0.6333, 0.1874], ["O", 0.1971, 0.6952, 0.9112], ["Si", 0.8043, 0.3422, 0.9279], ["O", 0.2261, 0.053, 0.4064], ["O", 0.9017, 0.5725, 0.3934], ["O", 0.9519, 0.9517, 0.6974], ["Si", 0.4761, 0.8394, 0.7575], ["Si", 0.675, 0.9596, 0.4749], ["Si", 0.6392, 0.4011, 0.5372], ["N", 0.0356, 0.1221, 0.8397], ["N", 0.2433, 0.3305, 0.2078], ["O", 0.7022, 0.0178, 0.0506], ["Y", 0.8048, 0.337, 0.301], ["O", 0.7134, 0.0058, 0.6047], ["N", 0.205, 0.8418, 0.5074], ["O", 0.7595, 0.2427, 0.0108], ["Si", 0.3992, 0.8045, 0.0231]]}, "structure_after_r2scan": {"lattice_angstrom": [[11.424, 0.327, 0.184], [0.327, 11.205, -0.007], [0.184, -0.007, 11.77]], "sites_fractional": [["Y", 0.3118, 0.3626, 0.7329], ["O", 0.5224, 0.855, 0.0426], ["N", 0.9977, 0.7458, 0.8043], ["Si", 0.7723, 0.1216, 0.0972], ["Si", 0.1109, 0.7989, 0.8784], ["Y", 0.5575, 0.6604, 0.4939], ["O", 0.3334, 0.1619, 0.816], ["Si", 0.671, 0.6174, 0.2226], ["Si", 0.5638, 0.9928, 0.0596], ["O", 0.0808, 0.1838, 0.2966], ["Si", 0.2503, 0.7154, 0.4322], ["N", 0.5387, 0.6491, 0.2921], ["O", 0.5346, 0.0148, 0.1955], ["Si", 0.1562, 0.981, 0.5069], ["Si", 0.1063, 0.3249, 0.2823], ["Si", 0.6305, 0.2659, 0.771], ["Y", 0.8709, 0.583, 0.5773], ["O", 0.279, 0.1022, 0.1889], ["Si", 0.4272, 0.1902, 0.9245], ["O", 0.3662, 0.6852, 0.5093], ["O", 0.2547, 0.7193, 0.7111], ["O", 0.2678, 0.4291, 0.5608], ["O", 0.2712, 0.8738, 0.0472], ["Si", 0.9144, 0.7762, 0.9315], ["O", 0.3623, 0.5272, 0.8128], ["O", 0.7941, 0.8481, 0.8999], ["Si", 0.328, 0.7957, 0.6153], ["O", 0.4085, 0.7671, 0.8743], ["O", 0.9787, 0.7908, 0.3316], ["N", 0.6048, 0.8931, 0.782], ["N", 0.7071, 0.1755, 0.2205], ["O", 0.1131, 0.9639, 0.2171], ["O", 0.9413, 0.3497, 0.916], ["O", 0.5208, 0.4248, 0.473], ["Si", 0.7146, 0.7848, 0.8045], ["O", 0.1455, 0.0479, 0.6309], ["O", 0.3382, 0.1916, 0.6011], ["N", 0.4915, 0.0682, 0.9639], ["O", 0.5977, 0.3172, 0.6471], ["Si", 0.4148, 0.6851, 0.2316], ["O", 0.6698, 0.6619, 0.8672], ["O", 0.5078, 0.2856, 0.847], ["N", 0.2864, 0.7257, 0.2924], ["Y", 0.9792, 0.4904, 0.0683], ["Si", 0.0675, 0.0223, 0.7484], ["O", 0.7658, 0.4662, 0.9921], ["N", 0.4563, 0.2255, 0.2798], ["Y", 0.0755, 0.0402, 0.028], ["O", 0.0254, 0.9794, 0.4566], ["Si", 0.1754, 0.0696, 0.2798], ["O", 0.3984, 0.682, 0.0948], ["O", 0.1284, 0.3801, 0.4066], ["Si", 0.6364, 0.0263, 0.7141], ["O", 0.9619, 0.7825, 0.5525], ["O", 0.1502, 0.9246, 0.8249], ["Si", 0.9387, 0.8734, 0.4424], ["N", 0.0257, 0.8339, 0.0017], ["O", 0.6857, 0.5284, 0.5736], ["O", 0.1595, 0.4714, 0.0255], ["O", 0.0338, 0.4871, 0.5956], ["N", 0.366, 0.9333, 0.69], ["O", 0.8662, 0.6515, 0.9879], ["Si", 0.3518, 0.2265, 0.1812], ["O", 0.6049, 0.0655, 0.4017], ["O", 0.8091, 0.9253, 0.4179], ["O", 0.1228, 0.2479, 0.008], ["O", 0.9874, 0.3784, 0.2223], ["O", 0.7266, 0.484, 0.2377], ["Si", 0.5787, 0.1234, 0.2734], ["Si", 0.3739, 0.0888, 0.6937], ["Si", 0.3113, 0.6586, 0.8232], ["Si", 0.7289, 0.6075, 0.9799], ["N", 0.3559, 0.2723, 0.0339], ["O", 0.6062, 0.8367, 0.4738], ["Si", 0.9269, 0.8134, 0.6902], ["Y", 0.1355, 0.7789, 0.1664], ["O", 0.6502, 0.6445, 0.0881], ["Si", 0.1431, 0.4789, 0.5089], ["O", 0.9123, 0.0947, 0.0982], ["Si", 0.0639, 0.2656, 0.8773], ["O", 0.4697, 0.7394, 0.6672], ["O", 0.7746, 0.7076, 0.2558], ["O", 0.6963, 0.1327, 0.7805], ["Si", 0.2197, 0.344, 0.0575], ["Y", 0.3867, 0.3, 0.451], ["O", 0.5143, 0.0955, 0.6865], ["Si", 0.9079, 0.6709, 0.2948], ["O", 0.1614, 0.6093, 0.4492], ["N", 0.7971, 0.75, 0.6895], ["O", 0.145, 0.3464, 0.8021], ["O", 0.7481, 0.3273, 0.4686], ["O", 0.7333, 0.3513, 0.8094], ["O", 0.9983, 0.6337, 0.1886], ["O", 0.2059, 0.6924, 0.9158], ["Si", 0.7984, 0.3392, 0.9275], ["O", 0.2281, 0.0512, 0.4071], ["O", 0.8969, 0.5822, 0.3995], ["O", 0.9538, 0.9543, 0.7039], ["Si", 0.4706, 0.8477, 0.7598], ["Si", 0.6752, 0.9562, 0.4685], ["Si", 0.6428, 0.3959, 0.5383], ["N", 0.0347, 0.1285, 0.8428], ["N", 0.233, 0.3346, 0.2036], ["O", 0.7056, 0.0078, 0.0502], ["Y", 0.8043, 0.3224, 0.2976], ["O", 0.7057, 0.0022, 0.5956], ["N", 0.2217, 0.8423, 0.5171], ["O", 0.7571, 0.2328, 0.0028], ["Si", 0.3958, 0.8077, 0.0198]]}, "run_times": ["r²SCAN and HSE06 on the channel's crystal in our DFT code (4 atoms): 11 s on 16 vCPUs (Intel Xeon).", "melt, quench and vibrations of the glass with PET-MAD, 6 runs (109 atoms): 800 to 2,280 s each on 4 vCPUs (AMD EPYC, Intel Xeon).", "r²SCAN relaxation of the glass in our DFT code, 6 runs (109 atoms): 178 to 402 s each on 16 vCPUs (AMD EPYC).", "levels of the glass in our DFT code, once with HSE06 and twice with dielectric-dependent PBE0, 6 runs (109 atoms): 219 to 388 s each on 16 vCPUs (AMD EPYC, Intel Xeon).", "melt and quench of the insulator on the channel with PET-MAD, 10 runs (299 atoms): 759 to 1,941 s each on 16 vCPUs (AMD EPYC, Intel Xeon).", "r²SCAN relaxation of the stack in our DFT code, 10 runs (389 atoms): 534 to 835 s each on 16 vCPUs (AMD EPYC)."]}